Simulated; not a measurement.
{"fragment": "H", "formula": "H", "covered_by": "Cl*, 7 in the cell, or 6.8 a nm²", "face": "Ir(111)", "about": "Part of a network of reactions for the thermal atomic layer deposition of Ir on itself. The slab was cut from the crystal at rev-vdW-DF2's lattice (a = 3.859 Å), and is 11.1 Å thick, with its lowest 67% of atoms held. In rev-vdW-DF2's tests of this slab with Cl, CO and an adatom, a finer k-mesh than the energies' moved an energy of adsorption by up to 0.02 eV (1.0%), a wider cell (where the site was the same) by 0.05 eV (2.3%), and more held layers by 0.06 eV (2.9%), where the percentages are of those energies' mean size.", "method": "Plane-wave PAW DFT in our DFT code. rev-vdW-DF2 made the structures and vibrations, from starts that learned potentials proposed, and r²SCAN+rVV10, optB88-vdW and RPBE are single points on those structures. optB88-vdW is close kin to rev-vdW-DF2, so their agreement shows little. RPBE has no dispersion, so it binds large fragments too weakly, to the slab and to each other. A star marks what is adsorbed. Energies are electronic, with no zero-point energy unless they say so. PET-MAD ran with D3 dispersion. The slab is Ir96, with its lowest 64 atoms held, in a cell of 1.03 nm² by 27.5 Å, with a dipole correction. Its k-mesh is 2×2 shifted for structures and 3×3 shifted for energies, which are extrapolated from a Gaussian smearing of 0.2 eV. Each energy had a search for lower electronic states. rev-vdW-DF2's also tested for a magnet, and the other methods have spin only where it found one. In a bond or a structure the slab's atoms are marked (s) and the layer's (l), and z is from the slab's highest atom under the layer alone. Atoms count as bonded within 1.22 times the sum of their covalent radii plus 0.1 Å, and hollows of different stacking aren't told apart. Wavenumbers are with the slab held still, so by the reduced mass the stretch of a bond to one of its atoms is too low, by up to about half where that atom is much the lighter. The layer is held still too, so the stretch of a heavy atom's bond to one of its light atoms can be several times too low. The layer's copies are spectators, and whatever the equation names is added to them. Every structure has that same count, which stay whole on the slab but are arranged anew, and its energy is taken against the layer alone, as its own search arranged it, which needn't be the lowest way. What is added can squeeze the spectators into the rest of a small cell, which can cost more than on a wide face at this coverage. Only a metal atom that is added, bare or in a complex, may bond to spectators, and not if one of its ligands is their like. Any other bond to one counts as another species, and so as another step. Whether such a layer would form, or last at a process's temperature, isn't tested here.", "the_layer_alone_in_rev-vdW-DF2": {"copies_by_their_bonds": {"Cl to 2 Ir": 4, "Cl to 3 Ir": 2, "Cl to 1 Ir": 1}}, "known_errors": ["Against 9 binding energies of H, O and small molecules on Ru, Rh and Ir, derived from measurements, the mean absolute error was 0.33 eV (29% of the mean size) in rev-vdW-DF2, 0.49 (43%) in r²SCAN+rVV10, 0.33 (29%) in optB88-vdW and 0.29 (25%) in RPBE. In rev-vdW-DF2, all of them were too strong. RPBE's error is mostly that of NH₃ and two alkanes, which it binds too weakly or not at all. In rev-vdW-DF2, 7 differences between them of over 0.2 eV (0.61 on average) were 25% off, and 100% had the right sign. So rev-vdW-DF2 missed our pass mark (0.2 eV and 25%, with differences under 50% off and 85% right in sign). Trends between faces are barely tested. No measured case had a halogen, a precursor or a large ligand, or was on Mo or a compound.", "That check is of clean faces. Among spectators only two values were checked, water's binding among O on Ru and CO's barrier to burning among O on Rh (with 0.44 of a layer, against the measured 0.5), and the mean absolute error was 0.18 eV (20% of the mean size) in rev-vdW-DF2, 0.33 (37%) in r²SCAN+rVV10, 0.18 (21%) in optB88-vdW and 0.27 (30%) in RPBE. These are too few for a pass.", "A lower arrangement may exist. A fragment that is no step's reactant has seldom had such a start.", "Of 161 random states and tops on covered faces, a search twice as long from another seed found one lower by over 0.1 eV for 29 (18%), by 1.12 eV at most, and only a higher one for 25. It found one for 1 of the 2 that had none.", "In 14 random cases with no spin in the narrower cells, VASP's r²SCAN+rVV10 gave the saddles' heights over their two ends within 0.008 eV of this program's on average (1.0% of their mean size), and 0.04 eV at worst."], "search": "The learned potential PET-MAD relaxed 56 starts, and then 32 changes to the lowest. Another learned potential relaxed the lowest again. DFT relaxed 5 of the proposed structures.", "reaction": "0.5 H2(g) → H*", "its_energy_eV": {"covered": {"rev-vdW-DF2": -0.46, "r²SCAN+rVV10": -0.53, "optB88-vdW": -0.44, "RPBE": -0.3, "range": "0.23 eV, 53% of their mean size (0.09 eV without RPBE)", "signs": "agree"}, "clean": {"rev-vdW-DF2": -0.5, "r²SCAN+rVV10": -0.62, "optB88-vdW": -0.47, "RPBE": -0.37}}, "rise_from_the_clean_face_eV": {"rev-vdW-DF2": 0.04, "r²SCAN+rVV10": 0.09, "optB88-vdW": 0.03, "RPBE": 0.08, "range": "0.06 eV, of values near zero (0.06 eV without RPBE)", "signs": "too near zero to tell"}, "in_rev-vdW-DF2": {"bonded": "H to 1 Ir", "bonded_on_the_clean_face": "H to 1 Ir", "bonds_to_the_slab_Å": {"H1–Ir(s)": [1.6]}, "bader_charge_e": -0.07, "work_function_eV": {"the_layer_alone": 5.58, "with_it": 5.85}, "wavenumbers_cm-1": "446 484 2113", "to_the_nearest_spectators_Å": ["H1–Cl(l) 3.17", "H1–Cl(l) 3.17", "H1–Cl(l) 4.12"], "structure_Å": "H1 0.00 0.00 1.56; Ir(s) 0.02 -0.01 -0.04; Cl(l) 2.76 1.53 1.83; Cl(l) 0.06 -3.16 1.83; Cl(l) -1.30 3.90 1.81"}, "run_times": ["a search for a fragment's layers with the learned potential PET-MAD (112 atoms): 2,053 s on 16 vCPUs (AMD EPYC).", "anneals by molecular dynamics, and relaxations with a learned potential, and not DFT (103 atoms): 109 s on one shared H100.", "relaxations with a learned potential, and not DFT, 2 runs (103 to 104 atoms): 1 s each on one shared H100.", "rev-vdW-DF2 relaxation of a slab in our DFT code, 9 runs (103 to 104 atoms): 81 to 223 s each on 16 vCPUs (AMD EPYC, Intel Xeon).", "rev-vdW-DF2 single point on a slab in our DFT code, with a search for lower electronic states, 3 runs (103 to 104 atoms): 83 to 1,376 s each on 16 vCPUs (AMD EPYC, Intel Xeon).", "a search for a fragment's poses with the learned potential PET-MAD (97 atoms): 74 s on 16 vCPUs (Intel Xeon).", "a search for a fragment's poses among spectators with the learned potential PET-MAD (104 atoms): 311 s on 16 vCPUs (Intel Xeon).", "r²SCAN+rVV10 single point on a slab in our DFT code, with a search for lower electronic states, 2 runs (103 to 104 atoms): 203 to 308 s each on 16 vCPUs (AMD EPYC).", "optB88-vdW single point on a slab in our DFT code, with a search for lower electronic states, 2 runs (103 to 104 atoms): 69 to 313 s each on 16 vCPUs (AMD EPYC, Intel Xeon).", "RPBE single point on a slab in our DFT code, with a search for lower electronic states, 2 runs (103 to 104 atoms): 46 to 61 s each on 16 vCPUs (AMD EPYC).", "rev-vdW-DF2 force constants of an adsorbate by finite differences in our DFT code (104 atoms): 216 s on 16 vCPUs (AMD EPYC)."]}